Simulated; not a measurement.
{"formula": "Ge(IO3)4", "space_group": "P-1", "property": "spin–orbit splittings at the band edges", "method": {"name": "r²SCAN with spin–orbit coupling", "program": "dft", "known_error": "In our tests on 11 semiconductors with no atom heavier than tellurium, r²SCAN's split-off energies were typically 5% under the measured ones (in Carrier and Wei, arXiv:cond-mat/0403409), while its gaps are usually too narrow, and its spin splittings have had only one test against measurement (Sakano et al., arXiv:1205.3005)."}, "notes": ["The bands, and so the gap, were made self-consistent with spin–orbit coupling, with no atom moved.", "The crystal has an inversion, which with time reversal keeps every level twofold, so no band's spins are split.", "Coordinates of k are in the reciprocal axes of the conventional cell.", "The remaining notes are on the crystal's structure and ground state.", "The gap in r²SCAN+rVV10 is typically 20 to 30% too narrow, by our tests."], "values": {"r²SCAN_gap_without_the_coupling_eV": 3.39, "r²SCAN_gap_with_the_coupling_eV": 3.34, "valence_top_at": "zone-boundary point k = (0, 0.5, 0.5)", "conduction_bottom_at": "near k = (0.3, 0.45, −0.06)", "valence_spin_splitting_meV": 0, "valence_spin_splitting_coefficient_α_eV_Å": 0, "conduction_spin_splitting_meV": 0, "conduction_spin_splitting_coefficient_α_eV_Å": 0}, "structure": {"cell": {"a": 4.824, "b": 6.325, "c": 8.041, "alpha": 86.67, "beta": 88.79, "gamma": 88.49}, "sites": [["Ge", "1a", 0, 0, 0], ["I", "2i", 0.0095, 0.2956, 0.661], ["I", "2i", 0.4949, 0.2232, 0.2459], ["O", "2i", 0.1554, 0.2277, 0.8717], ["O", "2i", 0.168, 0.5553, 0.6264], ["O", "2i", 0.1926, 0.0557, 0.1938], ["O", "2i", 0.2676, 0.1438, 0.55], ["O", "2i", 0.2979, 0.8129, 0.9458], ["O", "2i", 0.3388, 0.4701, 0.1831]], "relaxed_in": "r²SCAN+rVV10", "starting_structure": "a guess, made by putting other elements into another crystal's structure, and relaxing or resizing it with learned potentials"}, "ground_state": {"method": "r²SCAN+rVV10", "program": "dft", "energy_above_hull_meV_per_atom": 20, "magnetic_order": "none"}, "notes_on_the_results": {"notes": ["Without the coupling, neither edge is a threefold level that lies clear of the other bands, so no split-off energy is given."]}, "run_times": {"this_property": ["r²SCAN single point (17 atoms, 40 k-points): 17 s on 4 vCPUs (Intel Xeon).", "r²SCAN single point (17 atoms, 160 k-points): 13 s on 16 vCPUs (Intel Xeon).", "r²SCAN single point with band energies, 3 runs (17 atoms, 40 k-points): from 11 s (bands at 52 k-points) to 19 s (bands at 154 k-points) on 16 vCPUs (Intel Xeon), summing to 42 s.", "r²SCAN+SOC single point with band energies (17 atoms, 40 k-points, with a search for the band edges over many further k-points): 28 s on 16 vCPUs (Intel Xeon).", "Together these used 23 vCPU-minutes."]}}